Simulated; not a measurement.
{"formula": "YAlF6", "space_group": "Fm-3m", "property": "point defect", "of": {"defect": "interstitial H"}, "method": {"name": "HSE06 supercell at one k-point, with the atoms held where r²SCAN left them after a search in PBEsol, and corrected for its size", "program": "VASP 6.6.1, with our DFT code for the band gap and the permittivities, and pydefect 0.10.1 for the correction", "known_error": "Hydrogen's levels were 0.09 eV from measured ones on average in eight semiconductors, though in wide gaps it came out deep where a shallow state is also seen."}, "notes": ["Charges from +1 to −1 were calculated, in a supercell of 48 atoms whose images lie 9.7 Å apart. There, at one mean-value k-point, away from Γ, VASP relaxed eight defect structures with PBEsol, and then, with r²SCAN, the best at each charge that the defect held. A relaxation stops, often at its first step in the second functional, once it is predicted to gain under 4 meV more in the first or 8 meV in the second, and that gain is counted. One that runs out of steps may have up to 50 meV left. The size correction (after Kumagai and Oba) uses a static permittivity of 5.1.", "The remaining notes are on the crystal's structure and ground state.", "The gap of a halide in r²SCAN is typically 25 to 35% too narrow, by our tests."], "caution": "Some of these results are doubtful; see the notes after them.", "structure": {"cell": {"a": 7.949}, "sites": [["Y", "4a", 0, 0, 0], ["Al", "4b", 0.5, 0.5, 0.5], ["F", "24e", 0.273, 0, 0]], "relaxed_in": "r²SCAN", "starting_structure": "a calculated one from the Alexandria database"}, "values": {"host_band_gap_eV": 9.56, "stable_charges": [1, -1], "transition_levels": [{"charges": "+1/-1", "above_valence_band_eV": 6.43, "below_conduction_band_eV": 3.14}]}, "ground_state": {"method": "r²SCAN", "program": "our DFT code", "energy_above_hull_meV_per_atom": 43, "magnetic_order": "none"}, "notes_on_the_results": {"notes": ["VASP then ran HSE06 on three of the defect's structures and on the perfect cell, with the atoms held. Those are the states that were stable in r²SCAN or might become so, and the hybrid hasn't tested any other charge. The valence-band top is the perfect cell's highest level, moved by r²SCAN's step from its k-point to the true top, and the gap of 9.6 eV is HSE06's by our DFT code.", "As the Fermi level rises through the gap, the defect's charge goes from +1 to −1. (+1/−1) lies 6.43 eV above the valence-band top and 3.14 eV below the conduction-band bottom. It takes more than one electron at once (negative U), and there the charge 0 lies 1.48 eV higher.", "Counting from the valence-band top, the study from r²SCAN's energies, in the same gap, has (+1/−1) at 6.28 eV.", "At a charge of +1, it has 2 F at 1.10 to 1.25 Å, and 2 F atoms have moved 0.8 to 0.9 Å towards it. At a charge of −1, it has 1 Al at 1.64 Å and 1 Y at 2.17 Å, and one F atom has moved 2.0 Å away from it.", "Only its likeliest places were calculated, so a lower one may have been missed. At a charge of −1 it has pushed one F so far that it may have taken that atom's site, and left that atom as the interstitial. The two may then cost less apart. Only the nearest neighbours are listed, so longer bonds may be left out.", "HSE06 often makes so wide a gap too narrow, by a few tenths of an eV or, in the widest, by over 2 eV, so levels may lie further from one edge or both than is given, and one just inside the true gap may be missed."]}, "run_times": {"this_property": ["Our DFT code, r²SCAN single point (8 atoms, 4×4×4 k-mesh): 6 s on 4 vCPUs (Intel Xeon).", "Our DFT code, HSE06 single point (8 atoms, 4×4×4 k-mesh): 13 s on 16 vCPUs (Intel Xeon).", "Our DFT code, r²SCAN single point with band energies (8 atoms, 5×5×5 k-mesh, bands at 4 k-points): 6 s on 4 vCPUs (Intel Xeon).", "Our DFT code, r²SCAN DFPT Γ-point phonons, permittivity and Born charges with their ground state (8 atoms, 4×4×4 k-mesh, further k-points of its own for the field's response): 30 s on 4 vCPUs (Intel Xeon).", "pydefect, finite-size charge corrections, 10 runs: 1 to 3 s each on 4 vCPUs (AMD EPYC), summing to 21 s.", "Its runs, timed or not, include those on the perfect crystal, and the semilocal search for the defect's structures."]}}